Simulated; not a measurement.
{"property": "binding of a point defect to a dislocation", "host": "Ge", "host_structure": "diamond-cubic", "dislocation": "90° Shockley partial", "burgers_vector": "1/6⟨112⟩, 2.32 Å long", "line": "⟨110⟩", "glide_plane": "{111}", "form": "glide set, with the double-period reconstruction", "defect": "interstitial C", "series": ["Interstitials at the 90° Shockley partial (double period) in Ge, by defect", "Interstitial C at the dislocations of Ge, by dislocation", "Interstitial C at the 90° Shockley partial (double period) in diamond-cubic elements, by host"], "definition": "The defect's energy in the perfect crystal less that at its best place found at the core, each over the same cell without it, so that a positive value means attraction. The defect is defined by the atoms added and removed, and may take any shape. The main value has the Fermi level at the middle of each method's own gap, and on each side the charge that HSE06 makes stable there, among those found. The cores' own bands keep their filling.", "cell": "A periodic cell of 576 atoms, 16.1 Å long along the line, has two straight dislocations of opposite sign, joined by a ribbon of intrinsic stacking fault. Each lies 20 Å from the nearest other, and the cell was strained to cancel its mean stress, except along the line. One dislocation takes the defect.", "method": "Plane-wave PAW DFT in our DFT code, at 0 K, with no vibrations or spin–orbit coupling. Every run has a cutoff of 330 eV (the middle of its fade, and below the program's default for many elements), with our DFT code's larger frozen core for Ge, and Gaussian smearing of 0.01 eV. r²SCAN relaxed the structures, at its own lattice. The values in HSE06 and a dielectric-dependent r²SCAN hybrid (5.6% exact exchange, which is 1/ε∞ in r²SCAN) are single points on those. Each supercell's energy follows our DFT code's search for lower electronic states, magnetic ones included. The reference is a perfect supercell of 576 atoms with the same length along the line. Forces are under 0.02 eV/Å, at the k-point (¼, ¼, ¼). Charged cells have Kumagai and Oba's correction, with r²SCAN's static permittivity (a mean of 17.7), and the two cells are aligned by the potential at the atoms farthest from the cores. A charge counts only where our own test finds its carriers bound to the defect, and not spread through the cell or along a core. A carrier that only a hybrid's own relaxation would trap is missed.", "search": "At the core the learned potential PET-MAD made 96 relaxations, from unlike hollows and other places and from random leaps. At each charge of the main search another learned potential relaxed 76 starts. In 136 more in all, the interstitial had changed places with a near atom. DFT relaxed 21 structures: the lowest of those, and at other charges its own lowest. The perfect crystal was searched likewise, with 4 in DFT.", "known_errors": "This kind of calculation missed its small check against measurements. In Si, r²SCAN binds neutral O 44% and neutral B 90% more strongly than measured, and neutral Au 53% more weakly, though measurements average over sites. A weaker check of sites, mostly against images of nitride alloys, passed with 9 of 10: in eight cases in GaN, AlN and diamond (four from one experiment) r²SCAN puts the solute on the observed side of the core, as its size alone would, and in GaN it picks the dislocation that gathers more Al, but not the one that gathers more Mg. Binding energies in other hosts, and the charge levels, are unchecked. In 15 repeats, a cell with 1.8 times the atoms changed r²SCAN's binding by 0.025 eV (3%) on average, and by up to 0.08 eV (20%) for a charged dopant in GaAs. In 5, a longer line changed it by 0.016 eV (1%) on average. In 29 random cases, two searches from different seeds, one twice as wide and neither with exchanges of atoms, gave main values within 0.05 eV in 25. For a vacancy and an interstitial in SiC they differed by 0.6 and 0.7 eV (19 and 66%). In 6 cases the energy at some charge differed by over 0.1 eV, so the other charges and the levels are less sure. On 67 bindings in 14 semiconductors, r²SCAN in VASP differed by 0.024 eV (2%) on average, and at most by 0.18 eV (43%), for Cu in InP. That leaves out five in which VASP ended in another spin state, and those in which it gave no value. In 58 tests of r²SCAN, PBEsol and RPBE on small cells, these settings gave forces within 0.5% of those at 600 eV with the default cores.", "doubts": ["Some of these results are doubtful; see the notes after them."], "charge": {"at_the_core": -1, "in_the_perfect_crystal": 0}, "binding_energy_eV": {"r²SCAN": 2.18, "HSE06": 2.18, "dielectric-dependent r²SCAN hybrid": 2.22}, "agreement": "All find attraction. They span 0.04 eV, or 2% of their mean size.", "by_charge": {"+1": {"r²SCAN at the core": "not calculated", "r²SCAN in the perfect crystal": "3 Ge at 1.86–1.95 Å, 1.0 μB"}, "0": {"r²SCAN at the core": "3 Ge at 1.94–1.95 Å, 0.0 μB", "r²SCAN in the perfect crystal": "3 Ge at 1.83–1.92 Å, 0.0 μB", "binding_eV": {"r²SCAN": 2.05, "HSE06": 2.01}}, "−1": {"r²SCAN at the core": "3 Ge at 1.94–1.95 Å, 1.0 μB", "r²SCAN in the perfect crystal": "3 Ge at 1.86–1.89 Å, 1.0 μB, and metastable, as freeing carriers to a band gains 0.11 eV"}, "−2": {"r²SCAN at the core": "3 Ge at 1.90–1.91 Å, 0.0 μB, but not stable while the clean core is neutral, so the core itself may hold these carriers", "r²SCAN in the perfect crystal": "not calculated"}}, "charge_levels": {"about": "Transitions between the charges that count, in eV above the perfect crystal's valence edge, so with no shallow, hydrogen-like ones. HSE06 has only the charges that r²SCAN makes stable in or near its gap, at the core or in the crystal. The core's are given only within the window in which the clean core stays neutral, as judged by the clean array's bands and by opening a bond to trap two carriers.", "r²SCAN": {"crystal's_gap": 0.34, "in_the_perfect_crystal": {"+1/0": 0.17}, "window": [0.02, 0.24], "at_the_core": "none found", "binding_eV_with_the_Fermi_level_at_the_window's_ends": [1.9, 2.25]}, "HSE06": {"crystal's_gap": 0.77, "in_the_perfect_crystal": {"+1/0": 0.32, "0/−1": 0.7}, "window": [0.04, 0.61], "at_the_core": {"0/−1": 0.21}, "binding_eV_with_the_Fermi_level_at_the_window's_ends": [1.72, 2.41]}}, "by_place": {"about": "r²SCAN's binding at each unlike place that it relaxed, with the charge 0 there and in the perfect crystal.", "columns": ["x from the core's middle (Å)", "y", "the clean site's volume (% over the crystal's)", "nearest atoms", "binding (eV)"], "rows": [[1.2, -0.3, 2.2, "3 Ge at 1.94–1.95 Å", 2.05], [-0.9, -0.6, 0.7, "3 Ge at 1.86–1.91 Å", 1.8], [-1.0, -0.3, 1.8, "3 Ge at 1.90–1.93 Å", 1.77], [1.2, -0.2, 1.3, "3 Ge at 1.92–1.97 Å, with 2 μB, for 0 in the crystal", 1.7], [1.2, -0.4, 2.0, "3 Ge at 1.85–1.90 Å", 1.61], [0.8, 0.4, 2.8, "4 Ge at 1.95–2.11 Å", 1.4]]}, "structures_in_r²SCAN": {"about": "Of the main states. Atoms are given in Å from the guest, with z along the line, and at the core y normal to {111}. The crystal's nearest neighbours are 2.46 Å apart. An interstitial's clean site is the six nearest atoms of the clean cell. A Löwdin charge depends on its basis, and suits only a comparison of the two places.", "clean_core": {"period_ang": 8.03, "in_8.03_ang_of_line": {"rings_of_3_4_5_or_7_atoms": {"5": 4, "7": 8}, "atoms_without_their_four_usual_neighbours": {}}, "shortest_and_longest_bonds_ang": {"Ge–Ge": [2.4, 2.58]}, "least_and_greatest_bond_angle_deg": [94, 134]}, "at_the_core": {"ang_from_the_core's_middle": 1.2, "side": "level with its middle", "clean_site's_Voronoi_volume_percent_over_the_crystal's": 2.2, "electron's_potential_energy_at_the_clean_site_over_the_far_atoms'_eV": 0.03, "nearest_atoms": "3 Ge at 1.94–1.95 Å", "host_atoms_that_moved_over_0.3_bonds": 3, "Lowdin_charge_e": -0.61, "moment_added_to_the_cell_muB": 1.0, "guest's_Hirshfeld_moment_muB": 0.51, "charge_correction_eV": 0.04, "atoms": ["C 0.00 0.00 0.00", "Ge -0.34 -0.46 -1.85", "Ge -1.55 0.61 1.00", "Ge 1.87 -0.27 0.49", "Ge -0.97 -2.81 -1.51", "Ge -1.20 3.06 0.64", "Ge 3.05 0.59 -1.48", "Ge 0.01 -3.51 0.62", "Ge 2.28 -2.71 0.57", "Ge -1.66 -0.37 3.29", "Ge 1.78 -0.43 -3.32", "Ge 2.94 0.66 2.50", "Ge -1.78 0.62 -3.47", "Ge -3.92 -0.20 0.49", "Ge -1.12 -2.72 2.68", "Ge 1.25 3.81 0.56", "Ge 2.54 3.04 -1.45"]}, "in_the_perfect_crystal": {"nearest_atoms": "3 Ge at 1.83–1.92 Å", "host_atoms_that_moved_over_0.3_bonds": 0, "Lowdin_charge_e": -0.85, "moment_added_to_the_cell_muB": 0.0, "relaxation_volume_from_the_cell's_pressure_ang3": 12.7, "atoms": ["C 0.00 0.00 0.00", "Ge -1.48 1.04 0.27", "Ge 1.51 1.14 0.32", "Ge -0.57 -1.80 0.32", "Ge 0.32 -2.73 -1.74", "Ge 2.68 0.61 -1.74", "Ge -2.33 1.65 -1.87", "Ge 0.32 -2.70 2.40", "Ge 2.65 0.60 2.40", "Ge 2.61 -1.85 -1.71", "Ge -2.25 1.59 2.49", "Ge -0.92 0.65 -3.64", "Ge 1.31 3.70 0.33", "Ge -3.06 -2.47 0.33", "Ge 2.62 -1.85 2.38", "Ge 1.41 1.46 -3.66", "Ge -0.91 -1.82 -3.66"]}}, "notes_on_the_results": {"doubts": ["Atoms over two bonds from the defect moved by up to 1.3 Å, so the core has shifted or been rebuilt, and the value holds for one defect in each 16 Å of line.", "Our DFT code warned of gap_may_close in HSE06 and the dielectric-dependent r²SCAN hybrid."]}, "run_times": ["r²SCAN relaxation of the host alone in the dipole's cell, with a search for lower electronic states, in our DFT code (576 atoms): 376 s on 32 vCPUs (AMD EPYC).", "a search of a defect's sites and shapes, with the learned potential PET-MAD, 2 runs (576 atoms): 329 to 428 s each on 16 vCPUs (AMD EPYC, Intel Xeon).", "r²SCAN relaxation of the defect in the dipole's cell, with a search for lower electronic states, in our DFT code, 21 runs (577 atoms): 31 to 141 s each on one H100.", "relaxations with a learned potential, and not DFT, 15 runs (577 atoms): 6 to 19 s each on one shared H100.", "r²SCAN relaxation of the host after the guest has left, in the dipole's cell, with a search for lower electronic states, in our DFT code, 6 runs (576 atoms): 31 to 35 s each on one H100.", "HSE06 single point of the defect in the dipole's cell, with a search for lower electronic states, in our DFT code, 3 runs (577 atoms): 55 to 56 s each on one H100.", "HSE06 single point of the host alone in the dipole's cell, with a search for lower electronic states, in our DFT code (576 atoms): 48 s on one H200.", "r²SCAN relaxation of carriers that the clean core traps, in the dipole's cell, with a search for lower electronic states, in our DFT code, 2 runs (576 atoms): 417 to 443 s each on 32 vCPUs (AMD EPYC).", "dielectric-dependent r²SCAN hybrid single point of the defect in the dipole's cell, with a search for lower electronic states, in our DFT code (577 atoms): 66 s on one H100.", "dielectric-dependent r²SCAN hybrid single point of the host alone in the dipole's cell, with a search for lower electronic states, in our DFT code (576 atoms): 61 s on one H200.", "r²SCAN relaxation of the host alone in the perfect supercell, with a search for lower electronic states, in our DFT code (576 atoms): 359 s on 32 vCPUs (AMD EPYC).", "r²SCAN relaxation of the defect in the perfect supercell, with a search for lower electronic states, in our DFT code, 4 runs (577 atoms): 35 to 69 s each on one H100.", "HSE06 single point of the defect in the perfect supercell, with a search for lower electronic states, in our DFT code, 3 runs (577 atoms): 53 to 55 s each on one H100.", "HSE06 single point of the host alone in the perfect supercell, with a search for lower electronic states, in our DFT code (576 atoms): 46 s on one H200.", "dielectric-dependent r²SCAN hybrid single point of the defect in the perfect supercell, with a search for lower electronic states, in our DFT code (577 atoms): 65 s on one H100.", "dielectric-dependent r²SCAN hybrid single point of the host alone in the perfect supercell, with a search for lower electronic states, in our DFT code (576 atoms): 62 s on one H200."]}